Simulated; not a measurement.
{"formula": "Bi3AuO6", "space_group": "P2/m", "property": "relaxed structure and formation energy", "method": {"name": "r²SCAN", "program": "dft", "known_error": "On oxides and halides in our tests, it missed measured formation enthalpies by 0.07 eV per atom and volumes by 1% on average. Its competing phases and elements may have used any of our builds. Put on one zero, their energies agreed within 0.13 meV per atom in nine of ten, but about one magnetic run in fifty ended in another state."}, "notes": ["The values with spin–orbit coupling rest on a further run, with no atom moved. All the others leave it out. In our tests on four compounds of Pb, formation energies lay 0.12 eV per atom below measured enthalpies on average without the coupling, and 0.03 below with it.", "The hull is built from a list of measured and predicted phases of these elements, in the same method. Most of those were relaxed by a learned potential and then loosely by DFT, which in a few left the potential's cell as it was.", "In our tests the cohesive energies of 22 transition metals missed by 0.4 eV per atom on average, and a compound carries its elements' errors in proportion.", "Without spin–orbit coupling, which lowers free atoms of Tl, Pb, Bi and Po, the cohesive energy is too high.", "A label such as Bi1 counts that element's sites, in the structure's order.", "The formation energy is relative to rhombohedral Bi, fcc Au and O₂ molecules.", "In our tests on compounds of Rh, Ir, Pd, Pt or Au with oxygen or a halogen, the gap in r²SCAN was typically 30 to 50% narrower than HSE06's, which may itself be too wide."], "caution": "Some of these results are doubtful; see the notes after them.", "values": {"formation_energy_eV_per_atom": -1.016, "energy_above_hull_meV_per_atom": 24, "cohesive_energy_eV_per_atom": 3.75, "band_gap_eV": 1.47, "gap_is_direct": true, "least_direct_gap_eV": 1.47, "density_g_per_cm3": 9.87, "volume_Å3_per_atom": 15.48, "magnetic_order": "none", "formation_energy_with_spin_orbit_eV_per_atom": -0.885, "band_gap_with_spin_orbit_eV": 1.46, "least_direct_gap_with_spin_orbit_eV": 1.46, "dimensions_of_bonding": 3, "is_polar": false, "nearest_neighbours_Å": {"Au–O": 2.0, "Bi–O": 2.23}, "neighbours": {"Bi1": "8 O (4 at 2.49 and 4 at 2.50 Å) [BiO₈ cube]", "Bi2": "6 O (2 at 2.23, 2 at 2.31 and 2 at 2.66 Å)", "Au": "4 O at 2.00 Å [AuO₄ square, angles 87 to 93°]", "O1": "4 Bi (2 at 2.23 and 2 at 2.50 Å, the nearest two 108° apart)", "O2": "1 Au at 2.00 Å and 3 Bi (1 at 2.31, 1 at 2.49 and 1 at 2.66 Å)"}, "shortest_distances_of_other_pairs_Å": {"Bi–Au": 3.49, "Bi–Bi": 3.59, "Au–Au": 3.98}, "lowest_mixture_of_other_formulas": [{"formula": "Bi4Au2O9", "space_group": "Pbca", "share_of_atoms": 0.75, "formation_energy_eV_per_atom": -0.959, "structure_is_from": "the Materials Project"}, {"formula": "Bi2O3", "space_group": "P2_1/c", "share_of_atoms": 0.25, "formation_energy_eV_per_atom": -1.284, "structure_is_from": "the Materials Project"}], "energy_above_that_mixture_meV_per_atom": 24}, "structure": {"cell": {"a": 3.981, "b": 5.66, "c": 6.98, "beta": 100.2}, "sites": [["Bi", "1a", 0, 0, 0], ["Bi", "2n", 0.3904, 0.5, 0.7389], ["Au", "1c", 0, 0, 0.5], ["O", "2j", 0.5, 0.2674, 0], ["O", "4o", 0.0679, 0.2424, 0.3016]], "relaxed_in": "r²SCAN", "before_relaxation": {"source": "a calculated one, made by putting other elements into a structure from the Materials Project or the Crystallography Open Database and relaxing it with the learned potential PET-OMat", "space_group": "P-1", "cell": {"a": 3.99, "b": 5.726, "c": 7.059, "alpha": 90.78, "beta": 100.02, "gamma": 90.37}, "sites": [["Bi", "1a", 0, 0, 0], ["Bi", "2i", 0.3944, 0.4973, 0.7391], ["Au", "1b", 0, 0, 0.5], ["O", "2i", 0.0709, 0.2441, 0.3062], ["O", "2i", 0.0749, 0.759, 0.3004], ["O", "2i", 0.4985, 0.7349, 0]]}}, "notes_on_the_results": {"notes": ["A learned potential took the relaxation's first steps, and DFT finished it. Its relaxation looked for no distortion of lower symmetry, except any that an order of spins or orbitals brings. A separate calculation of its harmonic phonons, in the same method, gave an imaginary mode. That may mean that the crystal would distort at 0 K. These values are for the structure as given.", "The crystal's relaxation began in space group P-1 with 10 atoms in the primitive cell, and ended within 0.03 Å of the higher symmetry of space group P2/m.", "Through its 8 O, Bi1 shares edges with 10 Bi and 2 Au. Through its 6 O, Bi2 shares edges with 7 Bi, and corners with 4 Au. Through its 4 O, Au shares edges with 2 Bi, and corners with 8 Bi.", "Another structure of this formula, one from Alexandria in space group Cmc2_1, lies 30 meV per atom above the crystal.", "No moments survive from a start with parallel spins.", "The band gap is direct, at the zone-boundary point k = (0.5, 0.5, 0). Here k is in the reciprocal axes of the conventional cell."]}, "run_times": {"relaxation_and_ground_state": ["The learned potential PET-MAD, first guess at the structure, which DFT may not use (10 atoms): 10 s on 4 vCPUs (Intel Xeon).", "r²SCAN single point, 2 runs (10 atoms): 6 s (40 k-points) and 8 s (60 k-points, spin-polarised) on 4 vCPUs.", "r²SCAN relaxation, 2 runs (10 atoms): 9 s (60 k-points, 8 steps) and 10 s (288 k-points, 2 steps) on 16 vCPUs (Intel Xeon).", "r²SCAN single point with band energies (10 atoms, 60 k-points, bands at 208 k-points): 8 s on 16 vCPUs (Intel Xeon).", "r²SCAN single point with band energies, 2 runs (10 atoms, 60 k-points): 7 s (bands at 46 k-points) and 9 s (bands at 15 k-points) on 4 vCPUs.", "r²SCAN+SOC single point with band energies (10 atoms, 40 k-points, bands at 11 k-points): 14 s on 4 vCPUs (AMD EPYC 9R45).", "Together these used 11 vCPU-minutes."]}}